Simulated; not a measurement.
{"formula": "Nb6WSn", "space_group": "Pm-3", "property": "optical response and colour of a metal", "method": {"name": "r²SCAN", "program": "dft", "known_error": "In our tests on 21 metals, its reflectance near 633 nm missed the measured one by 4 percentage points in the median, but by 19 to 28 in copper, TiN and AuAl₂, and in an earlier test by 38 in VN."}, "notes": ["The spectrum is that of independent particles, without local fields or spin–orbit coupling. The free electrons' damping isn't calculated, but taken as 0.1 eV. The transitions between bands are smeared by 0.1 eV, and their lifetimes, which would smooth peaks and dips, are left out.", "A reflectance is a flat surface's at normal incidence, and the colour is that of its mirror reflection in daylight. They and ε are means over polarisations. The film is free-standing and has that mean ε, and the sunlight is AM1.5G. The sphere is far smaller than the wavelength, and a value for a range is a mean over photon energy.", "The lowest plasmon is taken as the first energy at which ε₁ rises through zero with an ε₂ under 2, or under 5 if that zero is sharp. The strongest peak of energy loss can lie far higher. Over 8 eV ε₁ often grazes zero, so the plasmon can be many eV wide, and another zero could have counted. Its energy hasn't been tested against measurement."], "structure": {"cell": {"a": 5.254}, "sites": [["Nb", "6f", 0.2397, 0, 0.5], ["W", "1a", 0, 0, 0], ["Sn", "1b", 0.5, 0.5, 0.5]], "relaxed_in": "r²SCAN", "starting_structure": "a calculated one from the Alexandria database"}, "values": {"unscreened_plasma_energy_of_free_electrons_eV": 3.22, "lowest_plasmon_eV": 20.5, "interband_onset_eV": null, "reflectance_percent": {"450 nm": 59, "550 nm": 60, "633 nm": 62, "650 nm": 63}, "permittivity_at_633_nm": {"ε1": -5.7, "ε2": 27}, "interband_ε2": {"0.5 eV": 90, "0.75 eV": 84, "1 eV": 82, "1.25 eV": 59, "1.5 eV": 44, "2 eV": 27, "3 eV": 17, "5 eV": 11}, "plasmonic_quality_−ε1/ε2_at_633_nm": 0.21, "colour_CIELAB": {"L*": 82, "a*": 0, "b*": 2, "C*": 2}, "sunlight_absorbed_by_an_opaque_piece_percent": 34, "daylight_through_a_10_nm_film_percent": 16, "absorption_of_a_small_sphere_in_water_um2_per_um3": {"400 to 700 nm": 12, "700 to 1350 nm": 2.9}, "mean_interband_ε2_from_800_to_2500_nm": 71}, "ground_state": {"method": "r²SCAN", "program": "dft", "energy_above_hull_meV_per_atom": 10, "magnetic_order": "none"}, "notes_on_the_results": {"notes": ["The mean ε₁ first rises through zero at 0.55 eV, but with an ε₂ of 87 that is too damped to count as a plasmon. The lowest zero that is sharp, or has little loss, is the plasmon at 20.50 eV.", "The mean ε₂ of the transitions between bands is already over 1 at 0.3 eV, the lowest energy that is looked at, so no onset is given. A clear window, in which it stays under 1 just above the plasmon, is looked for only where the plasmon lies under 5 eV.", "The absorption of a small sphere of it in water has no strong, clear peak between 0.5 and 5 eV, but rises to 50 μm² per μm³ by 5 eV. The sphere's plasmon needs ε₁ near −3.5 and a small ε₂."]}, "run_times": {"this_property": ["r²SCAN single point with independent-particle optics (8 atoms, 432 k-points, 133 bands, k·p interpolation between the k-points): 51 s on 4 vCPUs (AMD EPYC)."]}}